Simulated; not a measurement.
{"formula": "Ti2CBi", "space_group": "P6_3/mmc", "property": "Bader charges", "method": {"name": "r²SCAN, with Bader's analysis of the density", "program": "our DFT code", "known_error": "In our tests on over 100 crystals, our DFT code's and VASP's mean charges of an element differed by 0.01 e in the median, and by about 0.3 e at most, in perchlorates, where our DFT code's match a calculation with all the electrons."}, "notes": ["A Bader charge is not an oxidation state: in a salt it's usually smaller, and in an alloy it also counts how the atoms share the space.", "Our own script averages the atoms' charges, and gives any maximum of the density on a bond between two like atoms of a non-metal or metalloid to those atoms.", "Electrons between the atoms, as in an electride, count as an atom's unless the density has a maximum there.", "The values leave out spin–orbit coupling."], "structure": {"cell": {"a": 3.288, "c": 13.584}, "sites": [["Ti", "4f", "1/3", "2/3", 0.5764], ["C", "2a", 0, 0, 0], ["Bi", "2c", "1/3", "2/3", 0.25]], "relaxed_in": "r²SCAN", "starting_structure": "a calculated one, made by putting other elements into a structure from the Materials Project or the Crystallography Open Database and relaxing it with the learned potential PET-OMat"}, "values": {"mean_charges_e": {"Ti": 1.47, "C": -2.16, "Bi": -0.79}, "mean_basin_volumes_Å3": {"Ti": 10.2, "C": 14.8, "Bi": 28.4}}, "ground_state": {"method": "r²SCAN", "program": "our DFT code", "energy_above_hull_meV_per_atom": 61, "magnetic_order": "none"}, "notes_on_the_results": {"notes": ["The remaining notes are on the crystal's structure and ground state.", "The crystal lies 61 meV per atom above another structure of this formula, one built by analogy with a form of Ti₂AuC, in space group P2_1/m."]}, "run_times": {"this_property": ["Our DFT code, r²SCAN single point with Bader charges (8 atoms, 900 k-points): 17 s on 4 vCPUs (AMD EPYC)."]}}